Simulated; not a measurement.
{"fragment": "IrCl(CO)3", "formula": "IrC3O3Cl", "covered_by": "Al*, 12 in the cell, or 11.6 a nm²", "face": "Ir(111)", "about": "Part of a network of reactions for the thermal atomic layer deposition of Ir on itself. The slab was cut from the crystal at rev-vdW-DF2's lattice (a = 3.859 Å), and is 11.1 Å thick, with its lowest 67% of atoms held. In rev-vdW-DF2's tests of this slab with Cl, CO and an adatom, a finer k-mesh than the energies' moved an energy of adsorption by up to 0.02 eV (1.0%), a wider cell (where the site was the same) by 0.05 eV (2.3%), and more held layers by 0.06 eV (2.9%), where the percentages are of those energies' mean size.", "method": "Plane-wave PAW DFT in our DFT code. rev-vdW-DF2 made the structures and vibrations, from starts that learned potentials proposed, and r²SCAN+rVV10, optB88-vdW and RPBE are single points on those structures. optB88-vdW is close kin to rev-vdW-DF2, so their agreement shows little. RPBE has no dispersion, so it binds large fragments too weakly, to the slab and to each other. A star marks what is adsorbed. Energies are electronic, with no zero-point energy unless they say so. PET-MAD ran with D3 dispersion. The slab is Ir96, with its lowest 64 atoms held, in a cell of 1.03 nm² by 32.5 Å, with a dipole correction. Its k-mesh is 2×2 shifted for structures and 3×3 shifted for energies, which are extrapolated from a Gaussian smearing of 0.2 eV. Each energy had a search for lower electronic states. rev-vdW-DF2's also tested for a magnet, and the other methods have spin only where it found one. In a bond or a structure the slab's atoms are marked (s) and the layer's (l), and z is from the slab's highest atom under the layer alone. Atoms count as bonded within 1.22 times the sum of their covalent radii plus 0.1 Å, and hollows of different stacking aren't told apart. Wavenumbers are with the slab held still, so by the reduced mass the stretch of a bond to one of its atoms is too low, by up to about half where that atom is much the lighter. The layer is held still too, so the stretch of a heavy atom's bond to one of its light atoms can be several times too low. The layer serves as the surface. Its atoms stay near their places in the lowest arrangement found in which all touch the slab, and none of the slab's moves by over about 1.8 Å. Each energy is taken against that layer alone. Whatever the equation names is added to the whole layer. Whether such a layer would form, or last at a process's temperature, isn't tested here.", "the_layer_alone_in_rev-vdW-DF2": {"copies_by_their_bonds": {"Al to 3 Ir": 12}, "contacts_of_bonding_length_between_copies": {"Al–Al": 24}}, "known_errors": ["Against 9 binding energies of H, O and small molecules on Ru, Rh and Ir, derived from measurements, the mean absolute error was 0.33 eV (29% of the mean size) in rev-vdW-DF2, 0.49 (43%) in r²SCAN+rVV10, 0.33 (29%) in optB88-vdW and 0.29 (25%) in RPBE. In rev-vdW-DF2, all of them were too strong. RPBE's error is mostly that of NH₃ and two alkanes, which it binds too weakly or not at all. In rev-vdW-DF2, 7 differences between them of over 0.2 eV (0.61 on average) were 25% off, and 100% had the right sign. So rev-vdW-DF2 missed our pass mark (0.2 eV and 25%, with differences under 50% off and 85% right in sign). Trends between faces are barely tested. No measured case had a halogen, a precursor or a large ligand, or was on Mo or a compound.", "In all 26 whole reactions that were checked against tabulated enthalpies (of metal halides, carbonyls and RuO₄), all four methods put the way from the gaseous precursor to the film too far uphill, by a mean 1.6 to 1.9 eV a molecule (47% to 57% of the mean size). Their spread doesn't show this error, and how it's shared among the steps is unknown.", "That check is of clean faces. Among spectators only two values were checked, water's binding among O on Ru and CO's barrier to burning among O on Rh (with 0.44 of a layer, against the measured 0.5), and the mean absolute error was 0.18 eV (20% of the mean size) in rev-vdW-DF2, 0.33 (37%) in r²SCAN+rVV10, 0.18 (21%) in optB88-vdW and 0.27 (30%) in RPBE. These are too few for a pass.", "A lower arrangement may exist. A fragment that is no step's reactant has seldom had such a start.", "Of 161 random states and tops on covered faces, a search twice as long from another seed found one lower by over 0.1 eV for 29 (18%), by 1.12 eV at most, and only a higher one for 25. It found one for 1 of the 2 that had none.", "In 14 random cases with no spin in the narrower cells, VASP's r²SCAN+rVV10 gave the saddles' heights over their two ends within 0.008 eV of this program's on average (1.0% of their mean size), and 0.04 eV at worst."], "search": "The learned potential PET-MAD relaxed 112 starts, and then 96 changes to the lowest. The starts brought the free molecule down onto the layer, so a lower form may lie behind a barrier. Another learned potential relaxed the lowest again, with more starts. DFT relaxed 4 of the proposed structures.", "reaction": "IrCl(CO)3(g) → IrCl(CO)3*", "its_energy_eV": {"covered": {"rev-vdW-DF2": -1.98, "r²SCAN+rVV10": -2.32, "optB88-vdW": -2.05, "RPBE": -0.93, "range": "1.39 eV, 76% of their mean size (0.34 eV without RPBE)", "signs": "agree"}, "clean": {"rev-vdW-DF2": -3.33, "r²SCAN+rVV10": -3.95, "optB88-vdW": -3.24, "RPBE": -1.56}}, "rise_from_the_clean_face_eV": {"rev-vdW-DF2": 1.35, "r²SCAN+rVV10": 1.63, "optB88-vdW": 1.18, "RPBE": 0.63, "range": "1.00 eV, 84% of their mean size (0.45 eV without RPBE)", "signs": "agree"}, "in_rev-vdW-DF2": {"bonded": "Ir to 1 Al; Cl to 1 Al", "bonded_on_the_clean_face": "Ir to 3 Ir; C to 1 Ir (×2); Cl to 1 Ir", "bonds_to_the_slab_Å": {"Ir1–Al(l)": [2.55], "Cl8–Al(l)": [2.25]}, "own_bonds_Å": {"Ir1–C2": 1.85, "C2–O3": 1.16, "Ir1–C4": 1.94, "C4–O5": 1.16, "Ir1–C6": 1.94, "C6–O7": 1.15, "Ir1–Cl8": 2.52}, "bader_charge_e": -1.28, "bader_charges_e": {"Ir1": 0.02, "C2": 0.91, "O3": -1.12, "C4": 0.91, "O5": -1.1, "C6": 0.92, "O7": -1.11, "Cl8": -0.71}, "work_function_eV": {"the_layer_alone": 4.6, "with_it": 4.82}, "structure_Å": "Ir1 0.00 0.00 4.53; C2 1.32 1.28 4.65; O3 2.13 2.09 4.86; C4 1.05 -1.40 5.37; O5 1.73 -2.18 5.88; C6 -1.42 1.17 5.15; O7 -2.21 1.92 5.53; Cl8 -1.78 -1.73 4.12; Al(l) 0.20 0.25 2.00; Al(l) -2.27 -1.50 1.93"}, "doubts": ["Some of these results are doubtful; see the notes after them."], "notes_on_the_results": {"doubts": ["IrCl(CO)3* moves an atom of the slab or the layer by 1.29 Å, so it doesn't simply lie on the face as that was cut.", "In rev-vdW-DF2 3 of 4 starts of IrCl(CO)3* didn't stay as they were. The lowest of those became Ir(CO)3* + Cl*, 2.03 eV below the given state, which may be short-lived.", "On PET-MAD 79 of 112 starts of IrCl(CO)3* broke up, so it may split as it lands. Its state is only the lowest that stayed whole.", "On PET-MAD 22 of 64 starts of IrCl(CO)3* on the clean face broke up, so it may split as it lands. Its state is only the lowest that stayed whole."]}, "run_times": ["a search for a fragment's layers with the learned potential PET-MAD (116 atoms): 816 s on 16 vCPUs (AMD EPYC).", "anneals by molecular dynamics, and relaxations with a learned potential, and not DFT (108 atoms): 103 s on one shared H100.", "relaxations with a learned potential, and not DFT, 2 runs (108 to 116 atoms): 1 to 28 s each on one shared H100.", "rev-vdW-DF2 relaxation of a slab in our DFT code, 9 runs (108 to 116 atoms): 67 to 1,034 s each on 16 vCPUs (AMD EPYC, Intel Xeon).", "rev-vdW-DF2 single point on a slab in our DFT code, with a search for lower electronic states, 4 runs (108 to 116 atoms): 66 to 807 s each on 16 vCPUs (AMD EPYC).", "a search for a fragment's poses with the learned potential PET-MAD (116 atoms): 1,555 s on 16 vCPUs (Intel Xeon).", "r²SCAN+rVV10 single point on a slab in our DFT code, with a search for lower electronic states, 2 runs (108 to 116 atoms): 315 to 328 s each on 16 vCPUs (AMD EPYC).", "optB88-vdW single point on a slab in our DFT code, with a search for lower electronic states, 2 runs (108 to 116 atoms): 108 to 137 s each on 16 vCPUs (AMD EPYC).", "RPBE single point on a slab in our DFT code, with a search for lower electronic states, 2 runs (108 to 116 atoms): 82 to 89 s each on 16 vCPUs (AMD EPYC).", "rev-vdW-DF2 force constants of an adsorbate by finite differences in our DFT code, 2 runs (116 atoms): 1,015 s each on 16 vCPUs (AMD EPYC)."]}